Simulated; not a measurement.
{"material": "Ruddlesden–Popper Sr₄Ti₃O₁₀, as a (001) film at +3% biaxial strain", "wanted": "its permittivity, soft modes and gap, as a capacitor's dielectric", "series": ["Ruddlesden–Popper Sr₄Ti₃O₁₀, as a (001) film under biaxial strain: the strain changes", "Ruddlesden–Popper Srₙ₊₁TiₙO₃ₙ₊₁, as a (001) film at +3% biaxial strain: n changes"], "method": "Plane-wave PAW DFT in VASP 6.6.1 (a patched build, r10), at 0 K and without spin, in a neutral periodic cell, Sr₈Ti₆O₂₀. It has a cutoff of 600 eV, mostly the GW potentials, a correction for Pulay stress, and 16 k-points, moved a quarter of a step off Γ. The learned potential PET-MAD searched for distortions from 33 shaken starts, and PBEsol relaxed its lowest 3 minima and went on from the lowest. Each functional relaxed the atoms and the lattice itself, and went on downhill wherever a vibration at Γ was unstable, alone or with a strain, whose stiffness was taken from the learned potential. So only distortions with this cell's period were tried. The film is a bulk cell with no surfaces, which can stretch and shear out of its plane. Its strain is counted from the stress-free cell's lattice in the same functional, made tetragonal at its own volume, and is positive in tension. Force constants are by central differences: along all 99 directions in PBEsol, and along the soft and polar ones (16 in r²SCAN+rVV10 and 16 in the LDA) in the others, with PBEsol's between the rest. Optical permittivities and Born charges are by perturbation theory, which VASP doesn't have for meta-GGAs. So each permittivity that is labelled r²SCAN+rVV10 has that functional's structure and forces, but PBEsol's optical part and Born charges on that structure. For fields of 1 MV/cm, the atoms are relaxed at fixed strain under the field's forces on their zero-field Born charges, with the symmetry that the field leaves. Gaps are on a finer mesh through Γ. A hybrid's is for the r²SCAN+rVV10 structure, as PBEsol's gap there plus the hybrid's change from it on a coarse mesh. The dielectric-dependent hybrid is PBE0 with its share of exact exchange set to 1 over PBEsol's mean optical permittivity there.", "definitions": "Permittivities are relative and at fixed strain, for one domain with classical ions at 0 K, and have no part from moving walls, hopping defects or carriers. a, b and c are the conventional axes of the ideal Ruddlesden–Popper structure, as this cell deforms them. Where it shears them, values along a, b and c are along the three perpendicular directions that lie nearest to them. A mean is a third of the trace. A numerical range is for every force constant being 0.1 eV/Å² stiffer or softer, and a permittivity is given as over a value where a direction that carries a dipole is too flat to resolve. The permittivity between two fields is the change in electric displacement over the change in field, each applied to the relaxed cell. An axis's soft mode is the lowest transverse vibration that gives at least a tenth of the ions' permittivity along it, or else the one that gives most. Where several give about a tenth, a slight change in the forces can change which that is. Even with no strain, a film's plane can split equal vibrations, and so their share. A negative frequency is an imaginary one. A polar distortion is one that allows a polarisation which the ions on their ideal sites wouldn't, and may be only a dopant's off-centring. Shifts are from the nearest ideal sites, less the anions' mean shift. Their polarisation has no part from the electrons, and includes that of the atoms that move around a dopant or vacancy, which isn't ferroelectricity. Space groups hold within 0.012 Å, and coordinations are Hoppe's effective ones. A cell's framework is the bonds of the cations on Ti's sites, up to 1.3 times each one's mean length. The cell counts as its phase while it keeps most of the ideal framework's bonds, gains few others, and keeps roughly its shape, so it may be tilted, distorted, or rebuilt around a dopant.", "known_errors": ["Against measurements, where the first method is judged by marks that were set beforehand. In these checks alone, a cell with any polar distortion counts as having a 1/ε of 0, since none of the measured crystals is ferroelectric.", "1/ε of titanates and KTaO₃ at room temperature, in r²SCAN+rVV10, PBEsol and the LDA: 5 values are off by a mean 46%, 61% and 32%, or with signs −43%, −61% and −12% (mark 20%). That misses. Scored again afterwards, with each polar cell's own permittivity: 5 values are off by a mean 36%, 42% and 32%, or with signs −33%, −41% and −12%.", "1/ε of rutile, titanates and BaZrO₃ under 50 K, in r²SCAN+rVV10, PBEsol and the LDA: 6 values are off by a mean 32%, 49% and 31%, or with signs −27%, −49% and −2.7% (mark 20%). That misses.", "1/ε between undoped oxides or their axes, in r²SCAN+rVV10, PBEsol and the LDA: 20 changes are off by 23%, 24% and 26% of their mean size (mark 50%); the sign is right in 20, 20 and 20 of 20 (mark 80%). That passes. Scored again afterwards, with each polar cell's own permittivity: 20 changes are off by 24%, 26% and 26% of their mean size; the sign is right in 20, 19 and 20 of 20.", "Whether a crystal, alloy or strained film is ferroelectric when cold, in r²SCAN+rVV10, PBEsol and the LDA: it's right in 17, 15 and 17 of 19 (mark 80%). That passes.", "Anatase's soft mode under strain, with no measurement on strained rutile, in r²SCAN+rVV10, PBEsol and the LDA: 3 changes are off by 113%, 121% and 62% of their mean size (mark 50%); the sign is right in 3, 3 and 3 of 3 (mark 100%). That misses.", "SrTiO₃'s permittivity between ±1 MV/cm at room temperature, from a fit that is probably extrapolated, and which of two directions in rutile a field lowers more, in r²SCAN+rVV10, PBEsol and the LDA: 1 value is off by 39%, 54% and 17%, or with signs 39%, 54% and 17% (mark 30%); the sign is right in 1, 1 and 1 of 1 (mark 100%). That misses.", "Undoped oxides' soft modes at room temperature, in r²SCAN+rVV10, PBEsol and the LDA: 11 values are off by a mean 17%, 27% and 15%, or with signs −14%, −27% and −9% (mark 15%). That misses.", "Lattice constants from rutile to RuO₂, IrO₂ and SnO₂, in r²SCAN+rVV10, PBEsol and the LDA: 6 changes are off by 10%, 17% and 16% of their mean size (mark 20%); the sign is right in 6, 6 and 6 of 6 (mark 100%). That passes.", "Undoped oxides' lattice constants at room temperature, in r²SCAN+rVV10, PBEsol and the LDA: 12 values are off by a mean 0.2%, 0.3% and 1.2%, or with signs −0.2%, −0.3% and −1.2% (mark 0.5%). That passes.", "Undoped oxides' optical permittivity, which for the first method is PBEsol's on its structure, in r²SCAN+rVV10, PBEsol and the LDA: 7 values are off by a mean 15%, 16% and 15%, or with signs 15%, 16% and 15% (mark 10%). That misses.", "Undoped oxides' gaps, mostly optical ones, in HSE06, the dielectric-dependent hybrid, r²SCAN+rVV10, PBEsol and the LDA: 18 values are off by a mean 8%, 6%, 29%, 42% and 40%, or with signs −2.6%, 3.0%, −29%, −42% and −40% (mark 10%); 11 changes are off by 38%, 20%, 38%, 48% and 43% of their mean size (mark 50%); the sign is right in 10, 11, 10, 9 and 10 of 11 (mark 80%). That passes.", "A ferroelectric cell's permittivity is that of one frozen domain. So a dopant or strain that makes it more polar can lower it here, and yet raise it at room temperature, by bringing the Curie point nearer. No such permittivity has a check against measurements.", "A finer k-mesh moved a soft mode's force constant by up to 0.1 eV/Å² in rutile, anatase and SrTiO₃, which is about 3% of a permittivity of 100, and 30% of one of 1,000. Equivalent axes can differ by as much. Four cases were repeated whole on finer meshes, which moved their gaps by under 1%.", "In the first 63 repeats in Quantum ESPRESSO, with other potentials, PBEsol's 1/ε differed by a median 3%. Soft crystals differed more: KTaO₃'s permittivity was about 330 here and 2,500 there, and BaO's 109 and 75.", "The learned potential slightly favours polar forms. Of the first 135 cells that were searched again from another seed, two ended lower, by 1 and 4 meV per formula unit. "], "doubts": ["Some of these results are doubtful; see the notes after them."], "static_permittivity_normal_to_the_film": {"r²SCAN+rVV10": 26.0, "PBEsol": 27.0, "LDA": 25.3}, "static_permittivity_along_a_b_c": {"r²SCAN+rVV10": [53.2, 53.2, 26.0], "PBEsol": [49.6, 49.6, 27.0], "LDA": [56.7, 56.7, 25.3]}, "mean_static_permittivity": {"r²SCAN+rVV10": 44.1, "PBEsol": 42.0, "LDA": 46.2}, "principal_static_permittivities": {"r²SCAN+rVV10": [26.0, 38.9, 67.5], "PBEsol": [27.0, 38.3, 60.8], "LDA": [25.3, 45.2, 68.2]}, "optical_permittivity_along_a_b_c": {"PBEsol on the r²SCAN+rVV10 structure": [5.2, 5.2, 5.35], "PBEsol": [5.18, 5.18, 5.32], "LDA": [5.29, 5.29, 5.4]}, "normal to the film": {"static_permittivity's_numerical_range": {"r²SCAN+rVV10": [25.7, 26.2], "PBEsol": [26.6, 27.4], "LDA": [25.0, 25.6]}, "permittivity_between_fields_of_±1_MV_per_cm": {"r²SCAN+rVV10": 25.9, "PBEsol": 27.0, "LDA": 25.3}, "polarisation_gained_in_each_field_uC_per_cm2": {"r²SCAN+rVV10": [2.21, 2.21], "PBEsol": [2.3, 2.3], "LDA": [2.15, 2.15]}, "energy_stored_in_each_field_J_per_cm3": {"r²SCAN+rVV10": [1.1, 1.1], "PBEsol": [1.15, 1.15], "LDA": [1.08, 1.08]}}, "soft_mode_along_a_b_c_per_cm": {"r²SCAN+rVV10": [131, 131, 179], "PBEsol": [131, 131, 172], "LDA": [136, 136, 180]}, "its_share_of_the_ions'_permittivity": {"r²SCAN+rVV10": [0.33, 0.33, 0.24], "PBEsol": [0.18, 0.18, 0.24], "LDA": [0.15, 0.15, 0.21]}, "the_cell's_lowest_and_highest_optical_vibration_per_cm": {"PBEsol": [63, 788]}, "gap_eV": {"r²SCAN+rVV10": 2.64, "PBEsol": 2.32, "LDA": 2.2, "HSE06": 3.8, "dielectric-dependent hybrid": 3.99}, "dielectric-dependent_hybrid's_share_of_exact_exchange": 0.191, "space_group": {"r²SCAN+rVV10": "Aea2, with a polar distortion", "PBEsol": "Aea2, with a polar distortion", "LDA": "Aea2, with a polar distortion"}, "a_b_c_A": {"r²SCAN+rVV10": [4.01, 4.01, 27.508], "PBEsol": [4.003, 4.003, 27.394], "LDA": [3.964, 3.964, 27.138]}, "angles_deg": {"r²SCAN+rVV10": [90.0, 90.0, 90.0], "PBEsol": [90.0, 90.0, 90.0], "LDA": [90.0, 90.0, 90.0]}, "volume_per_formula_unit_A3": {"r²SCAN+rVV10": 221.18, "PBEsol": 219.5, "LDA": 213.27}, "mean_polar_shift_of_Ti_along_a_b_c_A": {"r²SCAN+rVV10": [-0.121, -0.121, 0.0], "PBEsol": [-0.128, -0.128, 0.0], "LDA": [-0.111, -0.111, 0.0]}, "polarisation_of_the_ions'_shifts_by_formal_charges_uC_per_cm2": {"r²SCAN+rVV10": 22.7, "PBEsol": 24.8, "LDA": 22.2}, "mean_angle_at_the_anions_that_join_octahedra_deg": {"r²SCAN+rVV10": 171.3, "PBEsol": 169.7, "LDA": 170.1}, "as_a_film": {"normal_along_a_b_c": [0.0, 0.0, 1.0], "mean_stress_in_the_plane_GPa": {"r²SCAN+rVV10": 6.0, "PBEsol": 5.2, "LDA": 6.4}, "energy_over_the_stress-free_cell_meV_per_formula_unit": {"r²SCAN+rVV10": 294.6, "PBEsol": 243.5, "LDA": 290.8}}, "what_explains_them_in_r²SCAN+rVV10": {"by_element": {"Sr": {"mean_bond_A": 2.709, "shortest_bond_A": 2.451, "coordination": 9.6, "largest_shift_A": 0.15, "mean_PBEsol_born_charge_along_a_b_c_e": [2.49, 2.49, 2.64]}, "Ti": {"mean_bond_A": 1.946, "shortest_bond_A": 1.871, "coordination": 5.4, "largest_shift_A": 0.18, "mean_PBEsol_born_charge_along_a_b_c_e": [5.95, 5.95, 6.12]}, "O": {"largest_shift_A": 0.13, "mean_PBEsol_born_charge_along_a_b_c_e": [-2.78, -2.78, -2.89]}}, "framework's_bonds": {"ideal": 36, "lost": 0, "new": 0}, "valence_edge": {"over_the_mean_potential_at_the_oxygen_cores_eV": 122.08, "elements'_shares": {"O": 0.98}}, "conduction_edge": {"over_the_mean_potential_at_the_oxygen_cores_eV": 124.73, "elements'_shares": {"Ti": 0.88, "O": 0.09}}}, "changes": {"from": "Ruddlesden–Popper Sr₄Ti₃O₁₀, as a (001) film at 0% biaxial strain", "1000 over the static permittivity normal to the film": {"r²SCAN+rVV10": 12.1, "PBEsol": 12.0, "LDA": 11.3, "methods_agree_on_the_sign": "yes"}, "1000 over the mean static permittivity": {"r²SCAN+rVV10": 17.3, "PBEsol": 21.8, "LDA": 14.8, "methods_agree_on_the_sign": "yes"}, "the permittivity between fields of ±1 MV/cm normal to the film": {"r²SCAN+rVV10": -11.9, "PBEsol": -12.8, "LDA": -10.2, "methods_agree_on_the_sign": "yes"}, "the gap, in eV": {"r²SCAN+rVV10": 0.37, "PBEsol": 0.44, "LDA": 0.32, "HSE06": 0.4, "dielectric-dependent hybrid": 0.54, "methods_agree_on_the_sign": "yes"}}, "r²SCAN+rVV10_structure": {"cell_A": [[4.01, 4.01, 0.0], [4.01, -4.01, 0.0], [-2.005, -2.005, -13.754]], "fractional_positions": {"Sr": "0.1913 0.5069 0.4034; 0.0528 0.4976 0.1369; 0.6913 0.9931 0.4034; 0.2880 0.0069 0.5966; 0.5528 0.0024 0.1369; 0.4158 0.9976 0.8631; 0.7880 0.4931 0.5966; 0.9158 0.5024 0.8631", "Ti": "0.3414 0.5008 0.7195; 0.1219 0.0008 0.2805; 0.8414 0.9992 0.7195; 0.9793 0.0000 0.0000; 0.6219 0.4992 0.2805; 0.4793 0.5000 0.0000", "O": "0.1210 0.2553 0.7274; 0.1153 0.7456 0.7168; 0.3047 0.4804 0.5809; 0.4475 0.5215 0.8609; 0.3985 0.2544 0.2832; 0.6210 0.2447 0.7274; 0.2238 0.9804 0.4191; 0.8047 0.0196 0.5809; 0.0865 0.0215 0.1391; 0.9475 0.9785 0.8609; 0.2564 0.2544 0.9942; 0.3935 0.7447 0.2726; 0.6153 0.7544 0.7168; 0.2623 0.7456 0.0058; 0.8935 0.7553 0.2726; 0.8985 0.2456 0.2832; 0.7238 0.5196 0.4191; 0.5865 0.4785 0.1391; 0.7623 0.7544 0.0058; 0.7564 0.2456 0.9942"}}, "notes_on_the_results": {"doubts": ["In r²SCAN+rVV10, PBEsol and the LDA the cell is polar, so its permittivity may be a frozen ferroelectric's, and far from that at room temperature."]}, "run_times": ["a search with the learned potential PET-MAD, 2 runs (34 atoms): 131 to 235 s each on 16 vCPUs (AMD EPYC, Intel Xeon).", "PBEsol relaxation in VASP, 7 runs (34 atoms): 369 to 883 s each on 32 vCPUs (AMD EPYC).", "PBEsol forces on displaced atoms in VASP, 8 runs (34 atoms): 913 to 2,276 s each on 32 vCPUs (AMD EPYC, Intel Xeon).", "r²SCAN+rVV10 relaxation in VASP, 4 runs (34 atoms): 1,138 to 2,195 s each on 32 vCPUs (AMD EPYC, Intel Xeon).", "PBEsol permittivity and Born charges by perturbation theory in VASP, 3 runs (34 atoms): 1,870 to 3,519 s each on 32 vCPUs (AMD EPYC, Intel Xeon).", "r²SCAN+rVV10 forces on displaced atoms in VASP, 10 runs (34 atoms): 529 to 1,982 s each on 32 vCPUs (AMD EPYC, Intel Xeon).", "r²SCAN+rVV10 relaxation under constant forces in VASP (34 atoms): 1,510 s on 32 vCPUs (AMD EPYC).", "r²SCAN+rVV10 levels on a fine mesh in VASP (34 atoms): 362 s on 32 vCPUs (AMD EPYC).", "PBEsol relaxation under constant forces in VASP (34 atoms): 430 s on 32 vCPUs (AMD EPYC).", "PBEsol levels on a fine mesh in VASP, 3 runs (34 atoms): 223 to 315 s each on 32 vCPUs (AMD EPYC).", "LDA relaxation in VASP, 2 runs (34 atoms): 443 to 623 s each on 32 vCPUs (AMD EPYC, Intel Xeon).", "LDA forces on displaced atoms in VASP, 5 runs (34 atoms): 377 to 1,421 s each on 32 vCPUs (AMD EPYC).", "LDA permittivity and Born charges by perturbation theory in VASP (34 atoms): 2,070 s on 32 vCPUs (AMD EPYC).", "LDA relaxation under constant forces in VASP (34 atoms): 294 s on 32 vCPUs (Intel Xeon).", "LDA levels on a fine mesh in VASP (34 atoms): 312 s on 32 vCPUs (AMD EPYC).", "HSE06 single point in VASP, 2 runs (34 atoms): 1,342 to 1,611 s each on 32 vCPUs (AMD EPYC, Intel Xeon).", "dielectric-dependent hybrid single point in VASP (34 atoms): 1,286 s on 32 vCPUs (Intel Xeon)."]}